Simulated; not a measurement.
{"step": "O3* → O2* + O*", "covered_by": "CH2CHCH2*, 3 in the cell, or 2.9 a nm²", "face": "Ru(0001)", "about": "Part of a network of reactions for the thermal atomic layer deposition of Ru on itself. The slab was cut from the crystal at rev-vdW-DF2's lattice (a = 2.711, c = 4.276 Å), and is 6.4 Å thick, with its lowest 50% of atoms held. In rev-vdW-DF2's tests of this slab with Cl, CO and an adatom, a finer k-mesh than the energies' moved an energy of adsorption by up to 0.01 eV (0.5%), a wider cell (where the site was the same) by 0.01 eV (0.6%), and more held layers by 0.07 eV (3.3%), where the percentages are of those energies' mean size.", "method": "Plane-wave PAW DFT in our DFT code. rev-vdW-DF2 made the structures and vibrations, from starts that learned potentials proposed, and r²SCAN+rVV10, optB88-vdW and RPBE are single points on those structures. optB88-vdW is close kin to rev-vdW-DF2, so their agreement shows little. RPBE has no dispersion, so it binds large fragments too weakly, to the slab and to each other. A star marks what is adsorbed. Energies are electronic, with no zero-point energy unless they say so. PET-MAD ran with D3 dispersion. The slab is Ru64, with its lowest 32 atoms held, in a cell of 1.02 nm² by 22.5 Å, with a dipole correction. Its k-mesh is 2×2 shifted for structures and 3×3 shifted for energies, which are extrapolated from a Gaussian smearing of 0.2 eV. Each energy had a search for lower electronic states. rev-vdW-DF2's also tested for a magnet, and the other methods have spin only where it found one. In a bond or a structure the slab's atoms are marked (s) and the layer's (l), and z is from the slab's highest atom under the layer alone. Atoms count as bonded within 1.22 times the sum of their covalent radii plus 0.1 Å, and hollows of different stacking aren't told apart. Wavenumbers are with the slab held still, so by the reduced mass the stretch of a bond to one of its atoms is too low, by up to about half where that atom is much the lighter. The layer is held still too, so the stretch of a heavy atom's bond to one of its light atoms can be several times too low. The layer's copies are spectators, and whatever the equation names is added to them. Every structure has that same count, which stay whole on the slab but are arranged anew, and its energy is taken against the layer alone, as its own search arranged it, which needn't be the lowest way. What is added can squeeze the spectators into the rest of a small cell, which can cost more than on a wide face at this coverage. Only a metal atom that is added, bare or in a complex, may bond to spectators, and not if one of its ligands is their like. Any other bond to one counts as another species, and so as another step. Whether such a layer would form, or last at a process's temperature, isn't tested here. Each reactant and product is at its lowest found, in a cell of its own with the whole layer. But O3* was sought by landing the free molecule, so a lower form may lie behind a barrier. A path may pass through such a form, and the values still count from the given one.", "the_layer_alone_in_rev-vdW-DF2": {"copies_by_their_bonds": {"C to 1 Ru (×3)": 2, "C to 1 Ru; C to 2 Ru (×2)": 1}}, "search": "The learned potential PET-MAD began 18 scans and 40 guesses with the bonds half made, and refined the lowest. DFT tried 2 of its lowest paths, and a lower one may exist. Moves between sites, of the spectators too, are taken to be faster than the step.", "known_errors": ["Against 15 barriers of small molecules on Ru, Rh, Ir and NiAl, derived from measurements (three are those of functionals that match molecular beams, one of them RPBE), the mean absolute error was 0.41 eV (46% of the mean size) in rev-vdW-DF2, 0.50 (55%) in r²SCAN+rVV10, 0.35 (39%) in optB88-vdW and 0.16 (18%) in RPBE. On average rev-vdW-DF2 put the 7 from the gas 0.56 eV (77%) too low, the 5 splittings on the surface 0.29 eV (31%) too low and the 3 recombinations 0.28 eV (22%) too high. In rev-vdW-DF2, 29 differences between them of over 0.2 eV (0.87 on average) were 58% off, and 86% had the right sign. So rev-vdW-DF2 missed our pass mark (0.2 eV and 25%, with differences under 50% off and 85% right in sign). RPBE met it. Trends between faces are barely tested. No measured case had a halogen, a precursor or a large ligand, or was on Mo or a silicide.", "That check is of clean faces. Among spectators only two values were checked, water's binding among O on Ru and CO's barrier to burning among O on Rh (with 0.44 of a layer, against the measured 0.5), and the mean absolute error was 0.18 eV (20% of the mean size) in rev-vdW-DF2, 0.33 (37%) in r²SCAN+rVV10, 0.18 (21%) in optB88-vdW and 0.27 (30%) in RPBE. These are too few for a pass.", "A lower arrangement may exist. A fragment that is no step's reactant has seldom had such a start.", "Of 161 random states and tops on covered faces, a search twice as long from another seed found one lower by over 0.1 eV for 29 (18%), by 1.12 eV at most, and only a higher one for 25. It found one for 1 of the 2 that had none.", "In 14 random cases with no spin in the narrower cells, VASP's r²SCAN+rVV10 gave the saddles' heights over their two ends within 0.008 eV of this program's on average (1.0% of their mean size), and 0.04 eV at worst."], "outcome": "On the lowest proposed path DFT found no saddle, and its start relaxed straight to the products. The top is no stationary point: DFT relaxed it with its reacting coordinates held where PET-MAD's path was highest, and with springs on any other bond within the adsorbate that was about to part.", "reaction_energy_eV": {"covered": {"rev-vdW-DF2": -3.12, "r²SCAN+rVV10": -3.23, "optB88-vdW": -3.2, "RPBE": -3.16, "range": "0.11 eV, 3% of their mean size (0.11 eV without RPBE)", "signs": "agree"}}, "entrance": "PET-MAD pressed the molecule through the layer onto the slab and lifted it off in several ways, and DFT relaxed only the highest point of the lowest one or two, with the height of its centre held and springs that keep its bonds from stretching far, which can raise it. A point whose layer then moved by over 0.8 Å is passed over, so the easiest way in may be lower. It lay 3.8 Å from the slab, and at -0.90 eV against the free molecule in rev-vdW-DF2. So no clear barrier over the gas was seen, but the potential may hide one further in. The layer moved by up to 0.7 Å in that relaxation, so a point further in may lie higher.", "in_rev-vdW-DF2": {"apart": {"O3*": "O to 1 Ru (×3)", "O*": "O to 3 Ru", "O2*": "O to 1 Ru (×2)"}, "along_the_path": {"top": {"eV_against_the_top_on_the_structures_mesh": 0.0, "parting_O1–O2_Å": 1.5, "bonded": "O to 1 Ru (×3)"}, "after": {"eV_against_the_top_on_the_structures_mesh": -2.67, "parting_O1–O2_Å": 3.27, "bonded": "O to 3 Ru; O to 1 Ru (×2)"}}, "at_the_top": {"bonds_to_the_slab_Å": {"O1–Ru(s)": [2.01], "O2–Ru(s)": [2.25], "O3–Ru(s)": [2.0]}, "own_bonds_Å": {"O1–O2": 1.5, "O2–O3": 1.51}, "bader_charge_e": -1.13, "bader_charges_e": {"O1": -0.48, "O2": -0.17, "O3": -0.49}, "work_function_eV": {"the_layer_alone": 3.92, "with_it": 4.29}, "wavenumbers_cm-1": "386i 130 168 198 301 376 467 499 601", "to_the_nearest_spectators_Å": ["O3–H(l) 2.36", "O3–H(l) 2.36", "O2–H(l) 2.45"], "structure_Å": "O1 0.00 0.00 1.88; O2 0.10 1.49 1.99; O3 -1.30 2.04 1.90; Ru(s) -0.42 -0.36 -0.05; Ru(s) 0.84 1.96 -0.08; Ru(s) -1.79 1.99 -0.04; H(l) -3.10 3.42 2.55; H(l) -2.39 0.07 2.61; H(l) 2.50 1.46 2.51"}}, "notes": ["Where a top lies below the reactants or the products, the barrier is only the rise to the higher of those."], "doubts": ["Some of these results are doubtful; see the notes after them."], "notes_on_the_results": {"doubts": ["O3* has an imaginary mode, of 179i cm⁻¹, so a lower structure may lie near.", "In rev-vdW-DF2 4 of 5 starts of O3* didn't stay as they were. The lowest of those became 3 O*, 4.86 eV below the given state, which may be short-lived.", "On PET-MAD 44 of 56 starts of O3* broke up, so it may split where it reaches the slab, as most of those starts put it in a ready hole in the layer. Its state is only the lowest that stayed whole.", "In rev-vdW-DF2 4 of 6 starts of O2* didn't stay as they were. The lowest of those became 2 O*, 3.53 eV below the given state, which may be short-lived."]}, "run_times": ["a search for a fragment's layers with the learned potential PET-MAD (136 atoms): 3,846 s on 16 vCPUs (AMD EPYC).", "anneals by molecular dynamics, and relaxations with a learned potential, and not DFT (88 atoms): 125 s on one shared H100.", "relaxations with a learned potential, and not DFT (88 atoms): 2 s on one shared H100.", "rev-vdW-DF2 relaxation of a slab in our DFT code, 4 runs (88 atoms): 64 to 194 s each on 16 vCPUs (AMD EPYC).", "rev-vdW-DF2 single point on a slab in our DFT code, with a search for lower electronic states, 4 runs (88 to 91 atoms): 33 to 490 s each on 16 vCPUs (AMD EPYC, Intel Xeon).", "a search for a fragment's poses with the learned potential PET-MAD (67 atoms): 125 s on 16 vCPUs (AMD EPYC).", "a search for a fragment's poses among spectators with the learned potential PET-MAD (91 atoms): 935 s on 16 vCPUs (AMD EPYC).", "a search for a step's saddles with the learned potential PET-MAD (91 atoms): 1,436 s on 16 vCPUs (Intel Xeon).", "rev-vdW-DF2 search for a saddle and its ends in our DFT code, with the learned potential PET-MAD choosing the steps (91 atoms): 311 s on 16 vCPUs (AMD EPYC).", "r²SCAN+rVV10 single point on a slab in our DFT code, with a search for lower electronic states, 2 runs (88 to 91 atoms): 179 to 222 s each on 16 vCPUs (Intel Xeon).", "optB88-vdW single point on a slab in our DFT code, with a search for lower electronic states, 2 runs (88 to 91 atoms): 106 to 109 s each on 16 vCPUs (Intel Xeon).", "RPBE single point on a slab in our DFT code, with a search for lower electronic states, 2 runs (88 to 91 atoms): 60 to 78 s each on 16 vCPUs (Intel Xeon).", "rev-vdW-DF2 force constants of an adsorbate by finite differences in our DFT code (91 atoms): 248 s on 16 vCPUs (AMD EPYC)."]}